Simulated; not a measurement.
{"formula": "YFeC2", "space_group": "Amm2", "property": "magnetic moments under pressure", "method": {"name": "r²SCAN, from cells of slightly less and more volume with the shape and atoms relaxed, at 0 K", "program": "dft", "known_error": "In our tests of r²SCAN on three strongly magnetic metals, the net moment's fall with pressure was within 12% of the measured one in two of them, but three times too small in YFe₂, and in 29 crystals whose d ln m/d ln V was 1 or more, another meta-GGA found no magnetic order in half, and typically differed by a factor of two in the rest."}, "notes": ["The remaining notes are on the crystal's structure and ground state.", "r²SCAN puts the magnetic metals Cr, Fe and Co too low in energy beside many of their compounds, so one that has been made can seem unstable, most of all where that element is among its competing phases.", "r²SCAN can give a metal moments that are too large, or that the real one lacks, and can choose the wrong order."], "caution": "The crystal's structure or ground state is in some doubt; see the notes after the results.", "structure": {"cell": {"a": 3.745, "b": 4.521, "c": 5.886}, "sites": [["Y", "2a", 0, 0, 0], ["Fe", "2b", 0.5, 0, 0.4066], ["C", "4e", 0.5, 0.1562, 0.7169]], "relaxed_in": "r²SCAN", "starting_structure": "a calculated one from the Open Quantum Materials Database"}, "values": {"log_moment_slope_with_log_volume": 1.39, "hydrostatic_bulk_modulus_GPa": 145}, "ground_state": {"method": "r²SCAN", "program": "dft", "energy_above_hull_meV_per_atom": 28, "magnetic_order": "antiferromagnetic"}, "notes_on_the_results": {"notes": ["With 2% less and more volume (steps of 0.02 in ln V), and the shape and atoms relaxed, in the same magnetic order, the pressure changes by +3.03 and −2.78 GPa, which is a bulk modulus of 145 GPa. Each 1% of volume changes a by 0.53%, b by 0.22% and c by 0.25%.", "The integral of the spin density's size, which is 0.59 μB per atom, changes by −2.84% when squeezed and by +2.73% when stretched, so d ln m/d ln V is 1.39.", "The remaining notes are on the crystal's structure and ground state.", "In its magnetic order, a distortion shifts atoms by up to 0.03 Å, which is averaged out in the structure that is given."]}, "run_times": {"this_property": ["r²SCAN relaxation in a fixed cell, 6 runs (16 atoms, 504 k-points, spin-polarised): from 35 s (1 step) to 1.7 min (6 steps) on 16 vCPUs (AMD EPYC), summing to 7.2 min."]}}